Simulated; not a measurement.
{"formula": "BaSi(BO3)2", "space_group": "R-3", "property": "electric field gradients and quadrupole couplings", "method": {"name": "r²SCAN", "program": "dft", "known_error": "In our tests on 74 crystals, 83 quadrupole couplings of various elements lay typically 10% from the measured ones, and within 25% four times in five, though small ones can be far off."}, "notes": ["The gradients are for atoms at rest. Vzz is the tensor's principal value of largest size. A coupling is the size of eQVzz/h, for the isotope's tabulated quadrupole moment Q (Stone, IAEA, INDC(NDS)-0833, 2021).", "The remaining notes are on the crystal's structure and ground state.", "The gap in r²SCAN is typically 20 to 30% too narrow, by our tests."], "caution": "Some of these results are doubtful; see the notes after them.", "values": {"sites": {"Ba": {"Vzz_1e21_V_per_m2": -9.61, "asymmetry": 0.0, "isotope": "137Ba", "quadrupole_coupling_size_MHz": 54.8, "highest_NQR_line_MHz": 27.4}, "Si": {"Vzz_1e21_V_per_m2": 0.52, "asymmetry": 0.0}, "B": {"Vzz_1e21_V_per_m2": 2.83, "asymmetry": 0.0, "Vzz_axis": "along c", "isotope": "11B", "quadrupole_coupling_size_MHz": 2.78, "highest_NQR_line_MHz": 1.39}, "O": {"Vzz_1e21_V_per_m2": 8.67, "asymmetry": 0.92, "isotope": "17O", "quadrupole_coupling_size_MHz": 5.37, "highest_NQR_line_MHz": 1.44}}}, "structure": {"cell": {"a": 4.76, "c": 16.853}, "sites": [["Ba", "3a", 0, 0, 0], ["Si", "3b", 0, 0, 0.5], ["B", "6c", 0, 0, 0.2232], ["O", "18f", 0.0097, 0.4391, 0.8953]], "relaxed_in": "r²SCAN", "starting_structure": "a calculated one from the Open Quantum Materials Database"}, "ground_state": {"method": "r²SCAN", "program": "dft", "energy_above_hull_meV_per_atom": 102, "magnetic_order": "none"}, "notes_on_the_results": {"notes": ["By Löwdin's projections, B's p orbital along the axis of Vzz holds 0.50 electrons, and the two across it 0.64 each on average. These counts move charge from anions to cations, so they compare only between sites with like neighbours, and to about 0.03 electron. In our tests an imbalance of under 0.2 electron followed the gradient poorly.", "Where the asymmetry is near 1, Vzz's sign and axis say little."]}, "run_times": {"this_property": ["r²SCAN single point with electric field gradients (10 atoms, 432 k-points): 9 s on 4 vCPUs (AMD EPYC).", "r²SCAN single point (10 atoms, 432 k-points): 10 s on 4 vCPUs (AMD EPYC).", "Together these used 76 vCPU-seconds."]}}